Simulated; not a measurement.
{"formula": "GeSe", "space_group": "Fm-3m", "property": "surface energy and work function", "of": {"face": "(3 1 1)", "termination": "half a plane of Ge, with Se at 0.85 Å beneath it as cut"}, "method": {"name": "r²SCAN on a slab", "program": "dft", "known_error": "In our r²SCAN tests, work functions were 0.2 eV too low on average and up to 0.7 (37 faces of 16 crystals), and five elements' mean surface energies within 21% of measurement; compounds' are untested."}, "notes": ["The surface stress is rough: in our test on one face of a metal, it went from 0.8 to 1.9 N/m with the mesh and the thickness.", "The cut leaves half of one plane on each side, and a face that ends in a whole plane can have very different values.", "The cut breaks 19.1 Ge–Se (2.81 Å) bonds per nm², for the two new faces together.", "The slab is bare and stoichiometric. A learned potential (PET-OMat) chose its cut and starting positions, from which r²SCAN relaxed it, with its middle held. A reconstruction may have been missed, and no other thickness was tried.", "The remaining notes are on the crystal's structure and ground state.", "A real form can lie above another if it is made at high pressure or temperature. DFT can also misrank two forms, as r²SCAN puts rutile above anatase, and hcp Co above bcc."], "caution": "Some of these results are doubtful; see the notes after them.", "values": {"surface_energy_J_per_m2": null, "work_function_eV": null, "tensile_surface_stress_averaged_over_directions_N_per_m": -0.5, "outer_atoms_move_out_from_slab_middle_A": {"Ge": -0.29}}, "structure": {"cell": {"a": 5.619}, "sites": [["Ge", "4a", 0, 0, 0], ["Se", "4b", 0.5, 0.5, 0.5]], "relaxed_in": "r²SCAN", "starting_structure": "a calculated one from the Materials Project", "slab": {"atoms": 36, "thickness_A": 15.2, "surface_cell": {"a": 6.88, "b": 7.95, "gamma": 73.2}}}, "ground_state": {"method": "r²SCAN", "program": "dft", "energy_above_hull_meV_per_atom": 100, "magnetic_order": "none"}, "notes_on_the_results": {"notes": ["Relaxed in a learned potential, the crystal would itself distort in this face's cell. That may have lowered the surface energy by up to 0.04 J/m², so it isn't given as a value. The slab's free planes may have distorted too, so its other values are less sure.", "The crystal has next to no gap, but the slab has one of 0.44 eV, and its Fermi level is taken at the middle of that. So its levels are unreliable, and aren't given as values.", "The atoms of so soft a crystal can stay where the learned potential left them, with forces under the limit, so the outer atoms' moves are unsure.", "Another cut of this face, which the learned potential puts about as low or lower, wasn't calculated to the end or failed a check.", "The remaining notes are on the crystal's structure and ground state.", "Another structure of this formula, one from Alexandria in space group R-3m, whose strongest bonds, judged by their lengths, form layers, lies 97 meV per atom below the crystal.", "The ground state's bands, in r²SCAN, touch or overlap only slightly, and that functional can close a real gap."]}, "run_times": {"this_property": ["The learned potential PET-OMat, first guess at the structure, which DFT may not use (2 atoms): 9 s on 4 vCPUs (AMD EPYC).", "The learned potential PET-OMat, screening and relaxations of candidate slabs, 3 runs (at most 128 atoms): from 24 s (1 face) to 48 s (7 faces) on 16 vCPUs, summing to 1.8 min.", "r²SCAN relaxation in a fixed cell, 4 runs (cell with vacuum): from 14 s (12 atoms, 100 k-points, 4 steps) to 78 s (36 atoms, 30 k-points, 7 steps) on 16 vCPUs (AMD EPYC), summing to 3.2 min.", "r²SCAN single point, 3 runs: from 20 s (2 atoms, 4,704 k-points) to 47 s (4 atoms, 2,240 k-points) on 4 vCPUs (AMD EPYC), summing to 90 s.", "r²SCAN single point, 4 runs: from 26 s (20 atoms, 112 k-points, cell with vacuum) to 94 s (36 atoms, 56 k-points, cell with vacuum) on 16 vCPUs, summing to 3.9 min.", "r²SCAN single point with band energies, 4 runs (cell with vacuum): from 22 s (12 atoms, 196 k-points, bands at 23 k-points) to 82 s (36 atoms, 56 k-points, bands at 20 k-points) on 16 vCPUs, summing to 3.4 min.", "Together these used 3.4 vCPU-hours.", "These runs were for 4 cuts of its faces together."]}}